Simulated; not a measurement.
{"formula": "K3MnSc2S6", "space_group": "C2/m", "property": "relaxed structure and formation energy", "method": {"name": "r²SCAN", "program": "dft", "known_error": "On compounds other than oxides and halides in our tests, it missed measured formation enthalpies by 0.06 eV per atom and volumes by 1.6% on average. Its competing phases and elements may have used any of our builds. Put on one zero, their energies agreed within 0.13 meV per atom in nine of ten, but about one magnetic run in fifty ended in another state."}, "notes": ["A learned potential took the relaxation's first steps, and DFT finished it. No distortion of lower symmetry was looked for, except any that an order of spins or orbitals brings, so the crystal may be unstable against one.", "The hull is built from a list of measured and predicted phases of these elements, in the same method. Most of those were relaxed by a learned potential and then loosely by DFT, which in a few left the potential's cell as it was.", "In our tests the cohesive energies of 22 transition metals missed by 0.4 eV per atom on average, and a compound carries its elements' errors in proportion.", "A label such as K1 counts that element's sites, in the structure's order.", "Our list of phases has no other structure of this formula, so none was compared.", "Its gap is called direct or indirect in the zone of the magnetic cell, which is twice as large as the crystal's primitive cell and folds its bands.", "r²SCAN can choose the wrong magnetic order, or give one to a crystal that really has none."], "caution": "Some of these results are doubtful; see the notes after them.", "structure": {"cell": {"a": 6.693, "b": 11.152, "c": 7.604, "beta": 107.93}, "sites": [["K", "2a", 0, 0, 0], ["K", "4g", 0, 0.3292, 0], ["Mn", "2d", 0, 0.5, 0.5], ["Sc", "4h", 0, 0.1628, 0.5], ["S", "4i", 0.2258, 0, 0.7029], ["S", "8j", 0.2176, 0.3414, 0.6837]], "relaxed_in": "r²SCAN", "before_relaxation": {"source": "a calculated one from the Alexandria database", "space_group": "C2/m", "cell": {"a": 6.722, "b": 11.179, "c": 7.642, "beta": 107.96}, "sites": [["K", "2a", 0, 0, 0], ["K", "4g", 0, 0.3295, 0], ["Mn", "2d", 0, 0.5, 0.5], ["Sc", "4h", 0, 0.1627, 0.5], ["S", "4i", 0.2248, 0, 0.7027], ["S", "8j", 0.2163, 0.3421, 0.6822]]}}, "values": {"formation_energy_eV_per_atom": -1.708, "energy_above_hull_meV_per_atom": 40, "cohesive_energy_eV_per_atom": 4.34, "band_gap_eV": 0.7, "gap_is_direct": true, "least_direct_gap_eV": 0.7, "density_g_per_cm3": 2.8, "volume_Å3_per_atom": 22.5, "magnetic_order": "antiferromagnetic", "kind_of_order_is_decided_in_this_method": false, "net_moment_μB_per_formula_unit": 0.0, "dimensions_of_bonding": 3, "is_polar": false, "nearest_neighbours_Å": {"Mn–S": 2.44, "Sc–S": 2.55, "K–S": 3.08}, "neighbours": {"K1": "6 S (2 at 3.08 and 4 at 3.11 Å)", "K2": "6 S (2 at 3.09, 2 at 3.18 and 2 at 3.19 Å)", "Mn": "6 S (4 at 2.44 and 2 at 2.74 Å) [MnS₆ octahedron, uneven bonds, angles 86 to 94°]", "Sc": "6 S (2 at 2.55, 2 at 2.60 and 2 at 2.67 Å) [ScS₆ octahedron, angles 80 to 96°]", "S1": "2 Sc at 2.55 Å, 1 Mn at 2.74 Å and 3 K (1 at 3.08 and 2 at 3.09 Å)", "S2": "1 Mn at 2.44 Å, 2 Sc at 2.60 and 2.67 Å and 3 K (1 at 3.11, 1 at 3.18 and 1 at 3.19 Å)"}, "shortest_distances_of_other_pairs_Å": {"Sc–Sc": 3.63, "K–K": 3.67, "Mn–Sc": 3.76}, "lowest_mixture_of_other_formulas": [{"formula": "KScS2", "space_group": "R-3m", "share_of_atoms": 0.667, "formation_energy_eV_per_atom": -2.033}, {"formula": "K2Mn3S4", "space_group": "P2/c", "share_of_atoms": 0.204, "formation_energy_eV_per_atom": -1.301, "structure_is_from": "the Materials Project"}, {"formula": "K2S3", "space_group": "Cmc2_1", "share_of_atoms": 0.076, "formation_energy_eV_per_atom": -0.955, "structure_is_from": "the Materials Project"}, {"formula": "KMn2S4", "space_group": "Pmmn", "share_of_atoms": 0.053, "formation_energy_eV_per_atom": -1.029, "structure_is_by_analogy": true}], "energy_above_that_mixture_meV_per_atom": 40}, "notes_on_the_results": {"notes": ["Through its 6 S, Mn shares edges with 6 Sc. Through its 6 S, Sc shares edges with 3 Mn and 3 Sc. That count leaves out K.", "The formation energy is relative to bcc K, antiferromagnetic δ-Mn (lower in r²SCAN than its usual form), hcp Sc (ferromagnetic in r²SCAN, unlike the real metal; the moments lower that metal by about 40 meV per Sc atom) and orthorhombic S₈.", "The magnetic order is undecided, since the lowest states are too close to rank with confidence.", "The gap depends on the order: in r²SCAN and on the same k-points, another state, with a net moment of 4.0 μB per formula unit, has a gap that is 0.09 eV narrower.", "Without a U, the gap in r²SCAN of a compound with moments on an open d shell can be several times too narrow."]}, "run_times": {"relaxation_and_ground_state": ["The learned potential PET-OMat, first guess at the structure, which DFT may not use (12 atoms): 8 s on 4 vCPUs (AMD EPYC).", "r²SCAN single point, 2 runs (12 atoms, spin-polarised): 14 s (32 k-points) and 17 s (84 k-points, light settings) on 4 vCPUs (Intel Xeon).", "r²SCAN single point, 14 runs (spin-polarised): from 8 s (12 atoms, 96 k-points, light settings) to 31 s (24 atoms, 90 k-points) on 16 vCPUs (Intel Xeon), summing to 4.3 min.", "r²SCAN relaxation (12 atoms, 84 k-points, spin-polarised, 7 steps): 26 s on 16 vCPUs (Intel Xeon).", "r²SCAN single point with band energies, 2 runs (24 atoms, 90 k-points, spin-polarised): 88 s (bands at 150 k-points) and 1.8 min (bands at 76 k-points) on 16 vCPUs (Intel Xeon).", "Together these used 2.2 vCPU-hours."]}}